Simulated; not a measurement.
{"formula": "Os", "space_group": "P6_3/mmc", "property": "plasma frequency and Fermi velocity", "method": {"name": "r²SCAN", "program": "The DFT code and BoltzTraP2 26.3.1", "known_error": "In our tests on 28 metals, its plasma frequencies missed the measured ones by 13% in the median and were mostly too high, most of all in the magnets Fe and FeSn, at 1.7 and 2.6 times the measured."}, "notes": ["BoltzTraP2 interpolated the bands from 488 irreducible k-points. The sums over the Fermi surface are at 300 K, without spin–orbit coupling. The plasma frequency is Drude's, unscreened. All electrons are taken to have one mean free path λ, which isn't calculated. Correlations that make electrons heavier are left out."], "values": {"plasma_frequency_eV": 8.59, "rms_fermi_velocity_1e5_m_per_s": 8.27, "resistivity_times_mean_free_path_1e-16_ohm_m2": 5.6, "lowest_plasma_frequency_eV": 8.1, "highest_plasma_frequency_eV": 9.48, "resistivity_times_mean_free_path_along_best_axis_1e-16_ohm_m2": 4.39, "resistivity_times_mean_free_path_along_worst_axis_1e-16_ohm_m2": 6.49}, "structure": {"cell": {"a": 2.738, "c": 4.316}, "sites": [["Os", "2c", "1/3", "2/3", 0.25]], "relaxed_in": "r²SCAN", "starting_structure": "a measured one from the Crystallography Open Database"}, "ground_state": {"method": "r²SCAN", "program": "dft", "energy_above_hull_meV_per_atom": 0, "magnetic_order": "none"}, "notes_on_the_results": {"notes": ["The plasma frequency is 8.10 eV in the ab plane and 9.48 along c, with a root mean square of 8.59. On their own k-mesh, these sums have 0.58 states per eV and atom at the Fermi level.", "The resistivity times λ is 6.49 × 10⁻¹⁶ Ω m² in the ab plane and 4.39 along c, with a harmonic mean of 5.60."]}, "run_times": {"this_property": ["r²SCAN single point with band energies, 3 runs (2 atoms, 1,764 k-points): from 5 s (bands at 320 k-points) to 7 s (bands at 488 k-points) on 4 vCPUs (AMD EPYC), summing to 18 s.", "BoltzTraP2, band interpolation and Boltzmann transport, 2 runs (2 atoms, 4 bands): 14 s (198 irreducible k-points) and 18 s (488 irreducible k-points) on 4 vCPUs (AMD EPYC).", "Together these used 3.3 vCPU-minutes."]}}